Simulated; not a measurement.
{"formula": "Cr19S30", "space_group": "P-1", "property": "Bader charges", "method": {"name": "r²SCAN, with Bader's analysis of the density", "program": "our DFT code", "known_error": "In our tests on over 100 crystals, our DFT code's and VASP's mean charges of an element differed by 0.01 e in the median, and by about 0.3 e at most, in perchlorates, where our DFT code's match a calculation with all the electrons."}, "notes": ["Sites are numbered by element in the order of the structure's list, and are given only where an element's atoms differ by 0.05 e or more.", "A Bader charge is not an oxidation state: in a salt it's usually smaller, and in an alloy it also counts how the atoms share the space.", "Our own script averages the atoms' charges, and gives any maximum of the density on a bond between two like atoms of a non-metal or metalloid to those atoms.", "Electrons between the atoms, as in an electride, count as an atom's unless the density has a maximum there.", "The remaining notes are on the crystal's structure and ground state.", "Without a U, r²SCAN can turn an insulating sulfide or selenide with moments into a metal, as r²SCAN did GaV₄S₈ in our tests, though most such metals had no gap in HSE06 either.", "r²SCAN can give a metal moments that are too large, or that the real one lacks, and can choose the wrong order.", "r²SCAN's large moments on Cr made several metals' volumes over 5% too large in our tests."], "caution": "The crystal's structure or ground state is in some doubt; see the notes after the results.", "structure": {"cell": {"a": 8.88, "b": 10.379, "c": 10.716, "alpha": 80.77, "beta": 72.5, "gamma": 67.23}, "sites": [["Cr", "1a", 0, 0, 0], ["Cr", "2i", 0.0246, 0.3229, 0.9828], ["Cr", "2i", 0.1007, 0.1965, 0.599], ["Cr", "2i", 0.2025, 0.3982, 0.2002], ["Cr", "2i", 0.207, 0.0649, 0.1933], ["Cr", "2i", 0.2256, 0.7293, 0.1881], ["Cr", "2i", 0.2951, 0.6019, 0.8016], ["Cr", "2i", 0.3804, 0.4707, 0.414], ["Cr", "2i", 0.4015, 0.7999, 0.3959], ["Cr", "2i", 0.4215, 0.1304, 0.3817], ["S", "2i", 0.0003, 0.0449, 0.7731], ["S", "2i", 0.0033, 0.3647, 0.7645], ["S", "2i", 0.0073, 0.6999, 0.7829], ["S", "2i", 0.1851, 0.7059, 0.4235], ["S", "2i", 0.1913, 0.3545, 0.4294], ["S", "2i", 0.2022, 0.034, 0.4262], ["S", "2i", 0.2069, 0.4446, 0.9722], ["S", "2i", 0.2051, 0.7664, 0.9676], ["S", "2i", 0.2153, 0.095, 0.9702], ["S", "2i", 0.3849, 0.1036, 0.6236], ["S", "2i", 0.3915, 0.7537, 0.6278], ["S", "2i", 0.3957, 0.4348, 0.6345], ["S", "2i", 0.4062, 0.1716, 0.1653], ["S", "2i", 0.4156, 0.8396, 0.1711], ["S", "2i", 0.4161, 0.494, 0.1792]], "relaxed_in": "r²SCAN", "starting_structure": "a calculated one from the Materials Project"}, "values": {"mean_charges_e": {"Cr": 1.4, "S": -0.89}, "charges_of_unlike_sites_e": {"S1": -0.92, "S2": -0.92, "S3": -0.92, "S4": -0.92, "S5": -0.92, "S6": -0.92, "S7": -0.9, "S8": -0.91, "S9": -0.76, "S10": -0.91, "S11": -0.93, "S12": -0.93, "S13": -0.77, "S14": -0.78, "S15": -0.92}, "mean_basin_volumes_Å3": {"Cr": 9.5, "S": 22.9}}, "ground_state": {"method": "r²SCAN", "program": "our DFT code", "energy_above_hull_meV_per_atom": 31, "magnetic_order": "ferromagnetic", "kind_of_order_is_decided_in_this_method": false}, "notes_on_the_results": {"notes": ["The remaining notes are on the crystal's structure and ground state.", "The magnetic order is undecided, since the lowest states are too close to rank with confidence."]}, "run_times": {"this_property": ["Our DFT code, r²SCAN single point with Bader charges (49 atoms, 120 k-points, spin-polarised): 13 min on 16 vCPUs (AMD EPYC)."]}}